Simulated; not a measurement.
{"property": "core-level binding energies and their shifts (XPS)", "surface": "hydroxylated monoclinic ZrO₂(-111), with 4.5 bridging OH per nm²", "species": "O (oxygen atom), adsorbed whole. It is bonded to 1 O and 3 Zr of the surface. Within the slab 1 Zr–O bond opened.", "structure_from": "r²SCAN+rVV10 in our DFT code relaxed it, after a search with a learned potential. It's the lowest structure found in which the adsorbate stays whole, and its reactions, which may lead lower, weren't searched for. In that functional it lies at -2.66 eV from the clean slab and the free adsorbate.", "series": ["Core levels after adsorption of single atoms on hydroxylated monoclinic ZrO₂(-111), with 4.5 bridging OH per nm², changing the element", "Core levels after adsorption of OHx on hydroxylated monoclinic ZrO₂(-111), with 4.5 bridging OH per nm², changing the number of H", "Core levels after adsorption of O on hydroxylated crystalline oxides, changing the oxide", "Core levels after adsorption of O on monoclinic ZrO₂(-111), changing how the surface is ended"], "slab": "The slab was cut from the bulk crystal, with 3 trilayers, of which the lowest is held. Water was split on it, at places that were sought with the learned potential PET-MAD and ranked in r²SCAN+rVV10. Its back has the same ending, which is held too. Here its cell has 12 H, 79 O and 36 Zr in all, on 1.33 nm², which makes 0.75 of the added species per nm². Every OH bridges two Zr, whereas half of those on the like face of HfO₂ are terminal, so the two differ in their sites as well as their cation.", "definition": "A binding energy is the energy that takes one electron out of that atom's core shell, with the other electrons relaxed and the nuclei held, as in the main line of an X-ray photoelectron spectrum (XPS). It counts from the clean face's vacuum level, with the substrate's own lines held where they are on the clean face, as spectra are aligned in practice. A measured spectrum counts from the sample's Fermi level, and so lies several eV lower, so it's the distances between the lines here, the substrate's included, that compare with one. A shift is this line less the other, so that a positive one is a higher binding energy. Its initial-state part is the change in the depth of the shell's Kohn–Sham level without a hole, and its final-state part is the rest, which is negative where the hole is better screened. Satellites, multiplets and vibrations are left out.", "method": "Plane-wave PAW DFT in VASP 6.6.1, in r²SCAN, HSE06 and PBEsol, all on that one structure, with a cutoff of 450 eV, real-space projectors, Gaussian smearing of 0.05 eV, the Γ point, and the Coulomb kernel cut off across the vacuum. The PAW files are H, O and Zr_sv. Each energy is the difference of two self-consistent total energies, with and without the hole (ΔSCF). The hole is spherical and has no spin, and the rest of the core is frozen. The runs have no spin. The electron leaves the slab. Our own classical correction turns the thin slab, with a hole in every cell, into a thick solid with one hole. It treats the hole as a charge in a layered dielectric (after Komsa and Pasquarello, Phys. Rev. Lett. 110, 095505, 2013), whose permittivity is the slab's own answer to a field in r²SCAN. With a hole the bands' fillings are held, with few or no empty bands, so VASP's warnings of too few bands and of their order are expected. The energy is minimised until a step gains under 3 meV, or for at most 16 steps (twice, if those still gain over 30), in PBEsol from the ground state's orbitals, and then in each other functional from the last one's. That aims at the state which grows out of the ground state, though where the hole pulls an empty level down, electrons can drift into it. Charges are Bader's, from critic2, and count the hole's own. They're only a rough guide to a shift, since a hole makes its atom's basin swell, and the border between two atoms of one element moves easily. So a species' gain of Bader electrons overstates what the hole draws from the slab, most of all where its atom is bonded to the surface. A bond here is a distance within about 0.4 Å of the sum of two covalent radii.", "scale": "The calculation gives only differences, so each functional is made to match one measured line of each element, which no shift depends on: O 1s at 539.9 eV in H2O gas (as given by Ozaki et al., 2016); Zr 3d5/2 at 178.8 eV from the Fermi level in zirconium (as given by the X-Ray Data Booklet), with HSE06 made to match r²SCAN on ZrCl4 gas instead. ", "known_errors": "Our lab check was on OH, water and small molecules on oxides, half of them on TiO₂. r²SCAN missed 14 measured shifts between two lines of one element in one sample by 0.30 eV on average, or 11% of their mean size (HSE06 by 0.31 eV and PBEsol by 0.29 eV), and by 1.1 at most, and had the right sign in 14 of the 14 of 0.2 eV or more. It missed 4 distances between lines of unlike elements by 0.34 eV on average, or 0.16% (HSE06 by 0.26 eV and PBEsol by 0.53 eV), and by 0.5 at most. That met our own marks. It had no case like this one, with such a species on this sort of substrate, so these values' errors may be larger. A transition metal's own line in a compound is less sure: r²SCAN missed 6 measured shifts of Ti, Cr, Fe and Co between gases by 0.45 eV on average, or 18% (HSE06 by 0.30 eV). The scale of Zr is set in a metallic crystal, and carries over to other materials less well. On such scales r²SCAN's binding energies of gases were off from measurements by -0.1 to +0.1 eV for Sn, -1.2 to -0.3 eV for Ti, -1.1 to -0.3 eV for Cr, +0.3 to +0.4 eV for Fe and +0.2 to +0.9 eV for Co (at most 0.3%), and no other element was tested. A distance between such a line and another element's has that error too, and shifts between like compounds should be surer. On the molecules by which we chose the PAW files, r²SCAN's shifts differed on average from those of all-electron PySCF, whose whole core relaxes, by 0.03 eV for O (2%; 8 molecules; 0.05 eV in the final-state part alone) and 0.05 eV for Zr (2%; 4 molecules; 0.05 eV in the final-state part alone). In tests on a few insulators and semiconductors, a line moved by 0.03 eV on average and 0.16 at most with the holes twice as far apart, at the same coverage (21 holes, in PBEsol); by 0.03 eV on average and 0.10 at most with a thicker slab (9 holes, in PBEsol); by 0.01 eV on average and 0.08 at most with a finer k-mesh (15 holes, in PBEsol); by 0.03 eV on average and 0.13 at most with a cutoff of 600 eV and exact projectors (9 holes, in r²SCAN). Between our thin slabs of one compound, the distance of the substrate's own lines from each other varies by up to about 0.4 eV (0.7 in SrTiO₃). No shift of a surface species from a free molecule was checked against measurements, and such a one also has the error of the face's vacuum level. The lines are for this coverage, and include the field of the species in the other cells. In three PBEsol tests outside metals, a quarter of the coverage moved a line by 0.14 to 0.37 eV, or 14 to 27% of the species' change to the vacuum level. A line also depends on its structure: bonds 0.02 Å shorter moved one molecule's Hf 4f by 0.22 eV.", "substrate": {"about": "Its own lines are of a hole on one atom near the clean slab's middle, which is only 5 Å under its outermost atoms, moved by their initial-state shifts to the mean of that element's atoms there.", "binding_energy_eV": {"Zr 3d5/2": {"r²SCAN": 186.1, "HSE06": 186.12, "PBEsol": 185.78}, "O 1s": {"r²SCAN": 534.66, "HSE06": 534.63, "PBEsol": 534.83}}, "standard_deviation_of_those_atoms'_levels_in_r²SCAN_eV": {"Zr": 0.05, "O": 0.22}, "electronic_permittivity_in_the_slab's_middle_in_r²SCAN": 4.9, "change_of_the_vacuum_level_from_the_clean_face's_in_r²SCAN_eV": 0.02}, "lines": [{"line": "O 1s", "atom": "O1", "which_is": "O, bonded to O and 3 Zr of the surface", "atoms_like_it_with_itself": 1, "bond_lengths_ang": {"surface O": [1.48], "surface Zr": [2.19, 2.26, 2.29]}, "height_over_the_clean_face's_outermost_heavy_atom_ang": -1.7, "doubt": "Its energy was slow to settle, probably as electrons drifted into a level that the hole pulls down. So every functional's value may include some or all of that transfer, and a measured line may be split, or lie higher. ", "binding_energy_eV": {"r²SCAN": 536.97, "HSE06": 537.0, "PBEsol": 537.15}, "shifts": [{"from": "the substrate's own line", "eV": {"r²SCAN": 2.31, "HSE06": 2.37, "PBEsol": 2.32}, "initial-state_part_in_r²SCAN_eV": 1.93, "final-state_part_in_r²SCAN_eV": 0.38}, {"from": "free H2O's O bonded to 2 H", "eV": {"r²SCAN": -2.93, "HSE06": -2.9, "PBEsol": -2.75}, "initial-state_part_in_r²SCAN_eV": 1.15, "final-state_part_in_r²SCAN_eV": -4.08}], "in_r²SCAN": {"bader_charge_without_and_with_the_hole_e": [-0.74, -0.44], "species'_gain_of_bader_electrons_with_the_hole": 0.7, "correction_for_the_hole's_images_already_included_eV": 2.2}}, {"line": "Zr 3d5/2", "atom": "Zr2", "which_is": "surface Zr bonded to 7 O, and to O of the species", "atoms_like_it_with_itself": 1, "bond_lengths_ang": {"O": "2.16 to 2.33", "species O": [2.19]}, "height_over_the_clean_face's_outermost_heavy_atom_ang": -1.7, "binding_energy_eV": {"r²SCAN": 186.29, "HSE06": 186.32, "PBEsol": 185.96}, "shifts": [{"from": "the substrate's own line", "eV": {"r²SCAN": 0.18, "HSE06": 0.19, "PBEsol": 0.17}, "initial-state_part_in_r²SCAN_eV": 0.12, "final-state_part_in_r²SCAN_eV": 0.06}], "in_r²SCAN": {"bader_charge_without_and_with_the_hole_e": [2.63, 2.67], "correction_for_the_hole's_images_already_included_eV": 2.16}}, {"line": "O 1s", "atom": "O3", "which_is": "surface O bonded to 2 Zr, and to O of the species", "atoms_like_it_with_itself": 1, "bond_lengths_ang": {"Zr": [2.2, 2.43], "species O": [1.48]}, "height_over_the_clean_face's_outermost_heavy_atom_ang": -0.3, "doubt": "Its energy was slow to settle, probably as electrons drifted into a level that the hole pulls down. So every functional's value may include some or all of that transfer, and a measured line may be split, or lie higher. ", "binding_energy_eV": {"r²SCAN": 536.58, "HSE06": 536.67, "PBEsol": 536.69}, "shifts": [{"from": "the substrate's own line", "eV": {"r²SCAN": 1.92, "HSE06": 2.04, "PBEsol": 1.86}, "initial-state_part_in_r²SCAN_eV": 1.75, "final-state_part_in_r²SCAN_eV": 0.17}], "in_r²SCAN": {"bader_charge_without_and_with_the_hole_e": [-0.67, -0.38], "correction_for_the_hole's_images_already_included_eV": 2.21}}, {"line": "Zr 3d5/2", "atom": "Zr4", "which_is": "surface Zr bonded to 6 O, and to O of the species", "atoms_like_it_with_itself": 1, "bond_lengths_ang": {"O": [2.0, 2.03, 2.1, 2.11, 2.3, 2.43], "species O": [2.26]}, "height_over_the_clean_face's_outermost_heavy_atom_ang": -1.6, "binding_energy_eV": {"r²SCAN": 186.04, "HSE06": 186.08, "PBEsol": 185.73}, "shifts": [{"from": "the substrate's own line", "eV": {"r²SCAN": -0.06, "HSE06": -0.04, "PBEsol": -0.06}, "initial-state_part_in_r²SCAN_eV": -0.16, "final-state_part_in_r²SCAN_eV": 0.1}], "in_r²SCAN": {"bader_charge_without_and_with_the_hole_e": [2.62, 2.67], "correction_for_the_hole's_images_already_included_eV": 2.14}}, {"line": "Zr 3d5/2", "atom": "Zr5", "which_is": "surface Zr bonded to 6 O, and to O of the species", "atoms_like_it_with_itself": 1, "bond_lengths_ang": {"O": [2.09, 2.1, 2.11, 2.19, 2.2, 2.33], "species O": [2.29]}, "height_over_the_clean_face's_outermost_heavy_atom_ang": -1.2, "binding_energy_eV": {"r²SCAN": 186.61, "HSE06": 186.67, "PBEsol": 186.26}, "shifts": [{"from": "the substrate's own line", "eV": {"r²SCAN": 0.5, "HSE06": 0.54, "PBEsol": 0.48}, "initial-state_part_in_r²SCAN_eV": 0.39, "final-state_part_in_r²SCAN_eV": 0.11}], "in_r²SCAN": {"bader_charge_without_and_with_the_hole_e": [2.68, 2.72], "correction_for_the_hole's_images_already_included_eV": 2.17}}], "agreement_of_the_functionals": {"shifts_whose_sign_they_agree_on": 5, "shifts_whose_sign_they_disagree_on": 0, "other_shifts_within_0.1_eV_of_zero_in_one_or_more": 1, "their_mean_span": "0.09 eV, or 7% of the shifts' mean size"}, "clean_face's_top_atoms'_binding_energies_in_r²SCAN_eV": ["O bonded to H and 2 Zr, 0.0 Å deep: 535.68", "O bonded to H and 2 Zr, 0.3 Å deep: 536.22", "Zr bonded to 7 O, 1.2 Å deep: 186.55", "O bonded to 3 Zr, 1.2 Å deep: 534.07", "Zr bonded to 6 O, 1.7 Å deep: 185.88", "O bonded to 4 Zr, 2.6 Å deep: 534.58", "Zr bonded to 7 O, 2.0 Å deep: 186.24", "O bonded to 3 Zr, 1.8 Å deep: 534.34", "O bonded to 3 Zr, 2.8 Å deep: 534.17"], "structure": {"about": "In Å, with z along the outward normal. The atoms with lines are numbered, and the rest of the species and the slab's nearest atoms follow.", "cell_ang": [[11.97, 0.0, 0.0], [-4.981, 11.115, 0.0], [0.0, 0.0, 21.0]], "atoms": ["O1 0.00 0.00 0.00", "Zr2 2.04 0.78 -0.02", "O3 0.32 0.55 1.34", "Zr4 -1.18 1.93 0.03", "Zr5 -1.58 -1.61 0.42", "O -1.25 1.57 -1.94", "O -1.59 3.89 0.39", "O -2.32 -3.56 0.47", "O -0.42 -2.32 -1.17", "O 0.81 2.55 -0.23", "O -3.14 -1.42 -0.98", "O -2.43 0.38 0.74", "O 4.07 0.19 0.42", "O 3.24 2.32 -0.97", "O 2.32 -1.28 -0.67", "O 0.24 -2.40 1.38", "O 2.97 1.86 1.66", "O -3.33 2.40 -0.66", "O 1.54 0.66 -2.29", "O -3.53 -1.92 1.65", "H 0.70 -1.74 1.91", "H 2.53 2.60 2.09", "H -3.98 -1.17 2.04", "Zr -4.40 -2.98 -0.07", "Zr 4.87 2.23 0.42", "Zr 2.06 4.15 -0.36", "Zr -3.00 2.52 -2.78", "Zr 2.64 -1.17 -2.79", "Zr -4.25 0.43 -0.35"]}, "run_times": ["the ground state of a slab in VASP, in PBEsol and then r²SCAN and then HSE06, with its answer to a field (127 atoms): 4,151 s on 16 vCPUs (AMD EPYC).", "a core hole of a slab in VASP, in PBEsol and then r²SCAN and then HSE06, 5 runs (127 atoms): 1,767 to 2,749 s each on 16 vCPUs (AMD EPYC, Intel Xeon)."]}